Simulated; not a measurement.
{"formula": "Tm4Zn5Ge6", "space_group": "Cmc2_1", "property": "optical response and colour of a metal", "method": {"name": "r²SCAN", "program": "our DFT code", "known_error": "In our tests on 21 metals, its reflectance near 633 nm missed the measured one by 4 percentage points in the median, but by 19 to 28 in copper, TiN and AuAl₂, and in an earlier test by 38 in VN."}, "notes": ["The spectrum is that of independent particles, without local fields or spin–orbit coupling. The free electrons' damping isn't calculated, but taken as 0.1 eV. The transitions between bands are smeared by 0.1 eV, and their lifetimes, which would smooth peaks and dips, are left out.", "A reflectance is a flat surface's at normal incidence, and the colour is that of its mirror reflection in daylight. They and ε are means over polarisations. The film is free-standing and has that mean ε, and the sunlight is AM1.5G. The sphere is far smaller than the wavelength, and a value for a range is a mean over photon energy.", "The 4f electrons of Tm are held in the core, so every transition from or to them is missing.", "The remaining notes are on the crystal's structure and ground state.", "Tm is calculated as trivalent, with its 4f electrons held in the core, so their moment and levels are left out. Its PAW file is pslibrary's, regenerated with an added f projector that was set by agreement with VASP."], "caution": "Some of these results are doubtful; see the notes after them.", "structure": {"cell": {"a": 4.17, "b": 18.304, "c": 15.098}, "sites": [["Tm", "4a", 0, 0.0167, 0], ["Tm", "4a", 0, 0.0322, 0.2628], ["Tm", "4a", 0, 0.1683, 0.8035], ["Tm", "4a", 0, 0.1755, 0.4446], ["Zn", "4a", 0, 0.1509, 0.1266], ["Zn", "4a", 0, 0.3002, 0.1246], ["Zn", "4a", 0, 0.3454, 0.772], ["Zn", "4a", 0, 0.3502, 0.4809], ["Zn", "4a", 0, 0.4343, 0.1848], ["Ge", "4a", 0, 0.1135, 0.6174], ["Ge", "4a", 0, 0.2229, 0.9861], ["Ge", "4a", 0, 0.2275, 0.2652], ["Ge", "4a", 0, 0.431, 0.9054], ["Ge", "4a", 0, 0.4339, 0.6286], ["Ge", "4a", 0, 0.4397, 0.3539]], "relaxed_in": "r²SCAN", "starting_structure": "a measured one from the Crystallography Open Database"}, "values": {"unscreened_plasma_energy_of_free_electrons_eV": null, "polarisation_of_plasmon_and_onset": "none, as they are those of the mean ε", "lowest_plasmon_eV": null, "interband_onset_eV": null, "reflectance_percent": {"450 nm": 54, "550 nm": 54, "633 nm": 51, "650 nm": 51}, "permittivity_at_633_nm": {"ε1": 17, "ε2": 23}, "interband_ε2": {"0.5 eV": 37, "0.75 eV": 25, "1 eV": 20, "1.25 eV": 16, "1.5 eV": 18, "2 eV": 23, "3 eV": 22, "5 eV": 9.1}, "colour_CIELAB": {"L*": 78, "a*": -1, "b*": 0, "C*": 1}, "sunlight_absorbed_by_an_opaque_piece_percent": 49, "daylight_through_a_10_nm_film_percent": 16, "width_of_hyperbolic_range_eV": 0.0, "absorption_of_a_small_sphere_in_water_um2_per_um3": {"400 to 700 nm": 9.1, "700 to 1350 nm": 3.6}, "mean_interband_ε2_from_800_to_2500_nm": 22}, "ground_state": {"method": "r²SCAN", "program": "our DFT code", "energy_above_hull_meV_per_atom": 0, "magnetic_order_without_4f_moments": "none"}, "notes_on_the_results": {"notes": ["In this method it is a semimetal, whose few free carriers depend on how the Fermi level is smeared. Their plasma energy comes out about 1.4 eV (1.7 along a, 1.0 along b and 1.5 along c), which is too rough to count as a value, and the plasmon gets none either.", "Up to 8 eV, the mean ε₂ of the transitions between bands has a local peak of 27 at 2.2 eV. It is already over 1 at 0.3 eV, the lowest energy that is looked at, so no onset is given.", "The absorption of a small sphere of it in water has no strong, clear peak between 0.5 and 5 eV, but rises to 56 μm² per μm³ by 5 eV. The sphere's plasmon needs ε₁ near −3.5 and a small ε₂.", "From 3.13 eV to 3.44 eV, ε₁ is negative for one polarisation and positive for another, and that is the widest of several such stretches. But to count as hyperbolic it has to be larger in size than ε₂ in both, and no such range is 0.05 eV wide. Within that stretch it comes nearest at 3.31 eV, where ε is 1.9 + 20i along a, −1.0 + 22i along b and −2.0 + 21i along c.", "The remaining notes are on the crystal's structure and ground state.", "The ground state's bands, in r²SCAN, touch or overlap only slightly, and that functional can close a real gap."]}, "run_times": {"this_property": ["Our DFT code, r²SCAN single point with independent-particle optics (30 atoms, 144 k-points, 394 bands, k·p interpolation between the k-points): 5.2 min on 16 vCPUs (Intel Xeon)."]}}